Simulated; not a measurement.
{"formula": "Na6VH8", "space_group": "Fm-3m", "property": "altermagnetism and spin splitting", "method": {"name": "r²SCAN", "program": "dft", "known_error": "Its classing of a given order agreed with a second analysis for all 137 antiferromagnets in our tests, so it is as sure as the calculated order and structure."}, "notes": ["The remaining notes are on the crystal's structure and ground state.", "r²SCAN can choose the wrong magnetic order, or give one to a crystal that really has none."], "caution": "The crystal's structure or ground state is in some doubt; see the notes after the results.", "structure": {"cell": {"a": 9.32}, "sites": [["Na", "24d", 0, 0.25, 0.25], ["V", "4a", 0, 0, 0], ["H", "8c", 0.25, 0.25, 0.25], ["H", "24e", 0.2042, 0, 0]], "relaxed_in": "r²SCAN", "starting_structure": "a calculated one, made by putting other elements into a structure from the Materials Project or the Crystallography Open Database and relaxing it with the learned potential PET-OMat"}, "values": {"is_altermagnet": false, "largest_spin_moment_within_a_sphere_μB": 1.84}, "ground_state": {"method": "r²SCAN", "program": "dft", "energy_above_hull_meV_per_atom": 0, "magnetic_order": "antiferromagnetic"}, "notes_on_the_results": {"notes": ["In the calculated order, spins are opposed in 2/3 of the V–V pairs at 6.59 Å and in none at 9.32 Å. The real crystal's pattern can be another.", "It isn't an altermagnet, since a translation takes one spin's atoms to the other's, which makes the two spins' bands the same at every k-point. None of the orders that were searched is one.", "The remaining notes are on the crystal's structure and ground state.", "Without a U, the gap in r²SCAN of a compound with moments on an open d shell can be several times too narrow."]}}